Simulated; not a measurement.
{"formula": "Sr3ZrTi2O9", "space_group": "C2/m", "property": "spin–orbit splittings at the band edges", "method": {"name": "r²SCAN with spin–orbit coupling", "program": "dft", "known_error": "In our tests on 11 semiconductors with no atom heavier than tellurium, r²SCAN's split-off energies were typically 5% under the measured ones (in Carrier and Wei, arXiv:cond-mat/0403409), while its gaps are usually too narrow, and its spin splittings have had only one test against measurement (Sakano et al., arXiv:1205.3005)."}, "notes": ["The bands, and so the gap, were made self-consistent with spin–orbit coupling, with no atom moved.", "The crystal has an inversion, which with time reversal keeps every level twofold, so no band's spins are split.", "Coordinates of k are in the reciprocal axes of the conventional cell.", "The remaining notes are on the crystal's structure and ground state.", "The gap in r²SCAN is typically 20 to 30% too narrow, by our tests."], "structure": {"cell": {"a": 7.921, "b": 8.026, "c": 12.522, "beta": 108.39}, "sites": [["Sr", "4g", 0, 0.2485, 0], ["Sr", "8j", 0.1702, 0.2495, 0.3396], ["Zr", "4i", 0.3343, 0, 0.1664], ["Ti", "2c", 0, 0, 0.5], ["Ti", "2d", 0, 0.5, 0.5], ["Ti", "4i", 0.1654, 0, 0.8288], ["O", "4h", 0, 0.2496, 0.5], ["O", "4i", 0.0469, 0, 0.6632], ["O", "4i", 0.0637, 0, 0.1427], ["O", "4i", 0.2601, 0, 0.5213], ["O", "4i", 0.2877, 0, 0.9939], ["O", "4i", 0.3843, 0, 0.3403], ["O", "4i", 0.3934, 0, 0.8034], ["O", "8j", 0.1644, 0.2424, 0.8313]], "relaxed_in": "r²SCAN", "starting_structure": "a calculated one from the Materials Project"}, "values": {"r²SCAN_gap_without_the_coupling_eV": 2.46, "r²SCAN_gap_with_the_coupling_eV": 2.46, "valence_top_at": "near k = (0.5, 0, −0.25)", "conduction_bottom_at": "zone-boundary point k = (0, 0, 0.5)", "valence_spin_splitting_meV": 0, "valence_spin_splitting_coefficient_α_eV_Å": 0, "conduction_spin_splitting_meV": 0, "conduction_spin_splitting_coefficient_α_eV_Å": 0}, "ground_state": {"method": "r²SCAN", "program": "dft", "energy_above_hull_meV_per_atom": 17, "magnetic_order": "none"}, "notes_on_the_results": {"notes": ["Without the coupling, neither edge is a threefold level that lies clear of the other bands, so no split-off energy is given."]}, "run_times": {"this_property": ["r²SCAN+SOC single point with band energies (30 atoms, 24 k-points, with a search for the band edges over many further k-points): 37 s on 16 vCPUs (AMD EPYC)."]}}